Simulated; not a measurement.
{"material": "amorphous In₉₅Hf₅ oxide", "family": "amorphous oxide semiconductors", "design": {"base": "In", "second": "Hf", "second_percent": 5, "third": null, "third_percent": 0, "fourth": null, "fourth_percent": 0}, "nominal_atomic_percent": {"Hf": 1.98, "In": 37.62, "O": 60.4}, "method": "One cell of this glass, which learned potentials quenched from the melt and DFT then relaxed. One cell's values scatter about the glass's. Springs kept the hot anions from pairing. So fast a quench leaves more disorder than a real glass has, and the composition may really crystallise or unmix. VASP then calculated the cells in r²SCAN+rVV10 at one k-point, without spin. A cell counts as relaxed if no force is over 0.15 eV/Å. A learned potential proposes how the ions follow a strain or a field, and directions in which it slides are pinned. That can leave one cell's modulus a fifth too high. The moduli are Voigt's averages, an upper bound. Neighbours are counted within 1.32 times the cation's usual distance to its three nearest anions, and their means are over the cations. The mean bond length averages each kind of bond's median. The formation energy is from the elements' crystals and molecules, whose runs had their own cutoff and k-meshes, with no correction. The electrons' responses are plain r²SCAN's. The spectrum is of independent electrons on a finer mesh, with the empty bands raised by HSE06's shift. Tauc's line is fitted where α is 30,000 to 200,000 per cm, and no gap is given where it ends well below the cells' lowest transitions. The index is at 633 nm, from ε∞ in a finite field, with that spectrum's dispersion.", "check_against_measurements": {"summary": "Against measurements on dense films and bulk glasses of oxides and oxynitrides, this method's mean error, and its root-mean-square error in a change, were: density 1% low and 5% (45 cases); Young's modulus 18% low and 21% (29 cases); index 1% high and 3% (34 cases); dielectric constant κ 3% low and 37% (76 cases); Tauc gap 13% low and 23% (31 cases, and 1 with no value). Over amorphous materials of all sorts, they were 1% high and 2% for 50 bond lengths, and 1% high and 13% for 53 coordination numbers. No formation energy or thermal conductivity was compared.", "properties": {"density": {"bar": "met", "least_change_taken_as_resolved": "12%"}, "Young's modulus": {"bar": "missed, with an error in a change of 21% (23% among films), against a bar of 11% and 64% for predicting no change", "least_change_taken_as_resolved": "26%"}, "refractive index": {"bar": "missed, with an error in a change of 4.1% among films, against a bar of 3.5% and 19% for predicting no change", "least_change_taken_as_resolved": "7%"}, "dielectric constant κ": {"bar": "missed, with an error in a change of 37% (45% among films), against a bar of 15% and 90% for predicting no change", "least_change_taken_as_resolved": "57%"}, "mean bond length": {"bar": "missed, with an error in a change of 2.7% among films, against a bar of 2% and 22% for predicting no change", "least_change_taken_as_resolved": "4%"}, "mean coordination number": {"bar": "missed, with an error in a change of 13% (15% among films), against a bar of 10% and 69% for predicting no change", "least_change_taken_as_resolved": "17%"}}}, "atoms_in_the_cell": {"Hf": 2, "In": 38, "O": 61}, "density_g_per_cm3": 6.977, "youngs_modulus_gpa": 110.443, "mean_coordination": 5.55, "mean_bond_length_angstrom": 2.153, "formation_energy_ev_per_atom": -1.884, "bulk_modulus_gpa": 114.577, "shear_modulus_gpa": 41.23, "failures": [], "structure_from_the_learned_potential": {"cubic_cell_side_angstrom": 11.084, "positions_angstrom": {"Hf": [[3.88, 8.682, 10.033], [9.369, 8.179, 8.544]], "In": [[8.46, 3.511, 3.864], [3.418, 3.482, 5.537], [5.214, 0.341, 0.473], [7.103, 8.642, 0.094], [10.114, 10.39, 10.933], [1.923, 5.724, 3.113], [3.807, 1.526, 8.454], [2.672, 5.431, 8.768], [7.742, 0.187, 2.523], [0.378, 2.48, 9.58], [5.952, 7.478, 7.799], [1.043, 1.494, 6.176], [0.61, 7.709, 6.134], [8.657, 5.463, 9.973], [0.972, 10.277, 8.294], [9.887, 7.239, 3.274], [7.657, 2.782, 10.722], [10.593, 4.387, 1.445], [8.719, 2.529, 7.398], [5.925, 4.112, 7.935], [2.793, 3.049, 0.704], [5.318, 6.076, 4.699], [7.352, 6.163, 2.252], [0.217, 4.642, 6.212], [5.547, 2.942, 2.601], [3.887, 9.677, 6.161], [8.338, 5.75, 6.303], [1.496, 9.162, 2.968], [0.004, 1.252, 2.635], [9.594, 10.421, 5.486], [0.678, 7.519, 11.023], [3.628, 0.504, 3.782], [7.135, 10.778, 8.431], [4.496, 8.508, 2.258], [5.298, 5.332, 10.878], [2.091, 11.066, 0.407], [6.286, 1.223, 5.659], [6.852, 8.797, 4.931]], "O": [[4.354, 8.734, 8.136], [7.526, 7.202, 9.314], [6.755, 1.708, 1.14], [8.212, 0.553, 6.605], [6.86, 3.018, 6.44], [1.428, 3.272, 5.206], [7.517, 8.893, 7.227], [7.991, 1.524, 9.15], [5.342, 0.515, 7.541], [5.249, 7.486, 0.273], [4.388, 4.281, 1.336], [5.772, 10.02, 10.034], [10.358, 9.425, 7.109], [5.921, 7.399, 3.203], [0.411, 6.157, 4.602], [1.9, 3.937, 10.003], [9.166, 5.256, 2.808], [5.136, 7.927, 5.769], [1.574, 5.922, 7.127], [10.803, 2.925, 7.563], [10.779, 0.53, 9.453], [1.472, 3.98, 2.108], [7.303, 4.98, 0.462], [2.516, 7.13, 10.104], [8.137, 4.529, 8.207], [9.591, 0.097, 1.641], [9.726, 3.661, 10.689], [3.66, 1.421, 10.522], [0.691, 9.412, 0.967], [8.466, 9.651, 9.868], [2.521, 10.084, 9.674], [10.194, 6.71, 9.849], [8.468, 7.735, 1.455], [0.174, 6.448, 1.679], [9.947, 6.772, 7.09], [1.783, 1.257, 8.12], [4.106, 1.472, 1.992], [5.509, 10.552, 4.895], [3.726, 9.801, 0.813], [8.172, 7.061, 4.649], [4.705, 2.323, 4.476], [9.34, 4.048, 5.639], [2.938, 0.647, 5.749], [3.502, 5.235, 4.457], [1.012, 1.757, 0.553], [1.916, 9.196, 6.702], [4.769, 5.87, 8.893], [3.857, 3.506, 7.556], [9.774, 2.752, 2.467], [7.264, 1.798, 3.773], [10.982, 8.789, 4.258], [8.294, 9.909, 4.016], [6.272, 5.732, 6.553], [3.39, 9.478, 3.878], [6.31, 9.981, 1.699], [6.542, 4.603, 3.518], [1.744, 0.186, 2.678], [11.017, 8.93, 9.547], [10.739, 0.896, 4.783], [2.63, 7.472, 2.289], [5.81, 3.445, 9.88]]}}, "structure_relaxed_by_dft": {"cubic_cell_side_angstrom": 11.067, "positions_angstrom": {"Hf": [[3.89, 8.662, 10.021], [9.359, 8.162, 8.521]], "In": [[8.441, 3.521, 3.86], [3.409, 3.475, 5.531], [5.208, 0.342, 0.468], [7.104, 8.629, 0.095], [10.098, 10.371, 10.914], [1.926, 5.703, 3.098], [3.806, 1.514, 8.436], [2.681, 5.41, 8.751], [7.733, 0.2, 2.517], [0.372, 2.47, 9.567], [5.948, 7.469, 7.78], [1.027, 1.504, 6.174], [0.629, 7.7, 6.118], [8.641, 5.452, 9.968], [0.984, 10.262, 8.278], [9.886, 7.222, 3.27], [7.635, 2.776, 10.702], [10.577, 4.378, 1.442], [8.7, 2.522, 7.387], [5.906, 4.116, 7.933], [2.789, 3.039, 0.706], [5.299, 6.077, 4.694], [7.336, 6.161, 2.247], [0.208, 4.648, 6.207], [5.536, 2.946, 2.602], [3.901, 9.691, 6.164], [8.32, 5.749, 6.298], [1.495, 9.15, 2.974], [0.012, 1.262, 2.627], [9.583, 10.388, 5.472], [0.692, 7.508, 11.01], [3.618, 0.507, 3.774], [7.122, 10.749, 8.406], [4.491, 8.507, 2.267], [5.274, 5.327, 10.874], [2.085, 11.047, 0.41], [6.276, 1.213, 5.636], [6.845, 8.784, 4.888]], "O": [[4.345, 8.713, 8.121], [7.517, 7.19, 9.295], [6.741, 1.71, 1.142], [8.202, 0.549, 6.585], [6.826, 2.997, 6.453], [1.415, 3.278, 5.196], [7.536, 8.866, 7.21], [7.937, 1.519, 9.126], [5.293, 0.446, 7.488], [5.248, 7.474, 0.287], [4.364, 4.294, 1.354], [5.76, 9.997, 10.008], [10.353, 9.404, 7.099], [5.924, 7.404, 3.207], [0.413, 6.148, 4.589], [1.896, 3.932, 9.993], [9.147, 5.251, 2.797], [5.131, 7.93, 5.763], [1.59, 5.92, 7.113], [10.787, 2.93, 7.554], [10.745, 0.525, 9.422], [1.468, 3.945, 2.116], [7.281, 4.97, 0.467], [2.533, 7.103, 10.102], [8.111, 4.513, 8.208], [9.581, 0.109, 1.634], [9.709, 3.645, 10.674], [3.654, 1.418, 10.501], [0.69, 9.396, 0.975], [8.457, 9.637, 9.842], [2.524, 10.064, 9.663], [10.168, 6.712, 9.859], [8.465, 7.735, 1.462], [0.187, 6.434, 1.679], [9.95, 6.739, 7.088], [1.778, 1.257, 8.114], [4.095, 1.48, 1.978], [5.513, 10.539, 4.831], [3.725, 9.786, 0.811], [8.18, 7.063, 4.646], [4.693, 2.322, 4.465], [9.315, 4.04, 5.641], [2.924, 0.66, 5.741], [3.49, 5.231, 4.452], [0.996, 1.756, 0.542], [1.935, 9.179, 6.698], [4.77, 5.872, 8.886], [3.836, 3.505, 7.56], [9.762, 2.754, 2.478], [7.252, 1.809, 3.768], [10.964, 8.783, 4.265], [8.294, 9.898, 3.988], [6.254, 5.718, 6.537], [3.383, 9.461, 3.889], [6.307, 9.966, 1.688], [6.518, 4.612, 3.516], [1.747, 0.191, 2.672], [11.011, 8.907, 9.521], [10.734, 0.879, 4.769], [2.636, 7.457, 2.293], [5.777, 3.438, 9.88]]}}, "run_times": ["melt and quench on the learned potential PET-MAD-S 1.6 (with VASP's single points, to correct its pressure), 6 runs (101 atoms): 3,010 to 6,780 s each on 16 vCPUs (AMD EPYC, Intel Xeon).", "r²SCAN+rVV10 relaxation in VASP, 6 runs (101 atoms): 971 to 5,558 s each on 16 vCPUs (AMD EPYC, Intel Xeon).", "r²SCAN response to a field in VASP, 4 runs (101 atoms): 1,254 to 2,580 s each on 16 vCPUs (AMD EPYC).", "r²SCAN+rVV10 force constants in VASP, 4 runs (101 atoms): 925 to 2,194 s each on 16 vCPUs (AMD EPYC, Intel Xeon).", "r²SCAN+rVV10 elastic constants in VASP, 6 runs (101 atoms): 1,343 to 2,708 s each on 16 vCPUs (AMD EPYC).", "HSE06 levels in VASP, 4 runs (101 atoms): 231 to 427 s each on 16 vCPUs (AMD EPYC, Intel Xeon).", "r²SCAN optical spectrum in VASP, 4 runs (101 atoms): 1,196 to 2,983 s each on 16 vCPUs (AMD EPYC, Intel Xeon)."]}